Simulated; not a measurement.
{"formula": "LiMn2F6", "space_group": "C2", "property": "effective masses", "method": {"name": "r²SCAN+U without spin–orbit coupling or phonons, as the bare bands' conductivity masses, averaged over each edge's carriers at 300 K", "program": "The DFT code and BoltzTraP2 26.3.1"}, "notes": ["A carrier's mass is the harmonic mean over directions.", "The distance to the next band is the least at one k-point, among the states within 0.1 eV of the edge.", "A density-of-states mass is that of one band with both spins which would hold as many carriers.", "The moments are held in their order, which a real crystal may have lost at 300 K. Another order, even of nearly the same energy, can halve or double a heavy mass.", "Values are capped at 50 mₑ. A heavier mass is only rough, and the interpolation's noise can make it far too light.", "These masses can depend strongly on the U, and with the same U two codes differed by a quarter in one of our tests. Real carriers in such a crystal may hop as small polarons, which are left out.", "Coordinates of k are in the reciprocal axes of the conventional cell.", "The remaining notes are on the crystal's structure and ground state.", "In our tests on five chlorides and bromides, the gap in r²SCAN with a U was up to 1.5 eV too narrow. We have tested no fluoride, whose gap may be several eV too narrow.", "r²SCAN+U can choose the wrong magnetic order, or give one to a crystal that really has none."], "caution": "Some of these results are doubtful; see the notes after them.", "values": {"electron_mass_mₑ": 9.7, "electron_masses_by_direction_mₑ": {"at 19° from [10−1]": 5.5, "along b": 9.2, "at 6° from [101]": 49}, "electron_density_of_states_mass_mₑ": 6.2, "effective_density_of_conduction_states_at_300_K_per_cm3": 3.9e+20, "conduction_bottom_at": "zone-boundary point k = (0, 1, 0.5)", "distance_to_the_next_conduction_band_of_its_spin_eV": 3.33, "distance_to_the_conduction_bottom_of_the_other_spin_eV": 2.19, "hole_mass_mₑ": 6.8, "hole_masses_by_direction_mₑ": {"at 18° from [10−1]": 3.8, "along b": 5.9, "at 5° from [101]": "over 50"}, "hole_density_of_states_mass_mₑ": 8.6, "effective_density_of_valence_states_at_300_K_per_cm3": 6.4e+20, "valence_top_at": "near k = (0.27, 0, −0.37)", "distance_to_the_next_valence_band_of_its_spin_eV": 0.29, "distance_to_the_valence_top_of_the_other_spin_eV": 2.8}, "structure": {"cell": {"a": 5.553, "b": 8.82, "c": 4.418, "beta": 92.01}, "sites": [["Li", "2a", 0, 0, 0], ["Mn", "2b", 0, 0.3087, 0.5], ["Mn", "2b", 0, 0.657, 0.5], ["F", "4c", 0.137, 0.5018, 0.2725], ["F", "4c", 0.1455, 0.8091, 0.2731], ["F", "4c", 0.1694, 0.1504, 0.2458]], "relaxed_in": "r²SCAN+U (U = 1.7 eV on Mn)", "starting_structure": "a calculated one from the Materials Project"}, "ground_state": {"method": "r²SCAN+U", "program": "dft", "energy_above_hull_meV_per_atom": 73, "magnetic_order": "ferromagnetic", "kind_of_order_is_decided_in_this_method": false}, "notes_on_the_results": {"notes": ["Holes, whose edge lies at a point near k = (0.27, 0, −0.37): 3.82 mₑ at 18° from [10−1], 5.86 along b and 150 at 5° from [101], with a harmonic mean of 6.83. Their density-of-states mass, that of one band with both spins which would hold as many carriers as all their valleys do, is 8.62 mₑ. At the edge's own wavevector, the next band of its spin lies 0.52 eV lower. Among the states within 0.1 eV of the edge, that vertical distance falls to about 0.29 eV. The other spin's edge lies about 2.80 eV lower.", "HSE06 puts the valence top at zone-boundary point k = (0, 0, 0.5), so the holes' masses may differ from these.", "The gap of these bands, 1.04 eV, is well under HSE06's, 2.49, but HSE06 can overstate the gaps of such compounds, so either may be the nearer.", "The remaining notes are on the crystal's structure and ground state.", "Another structure of this formula, one from the Materials Project in space group P321, lies 65 meV per atom below the crystal.", "The magnetic order is undecided, since the lowest states are too close to rank with confidence.", "The gap depends on the order: in r²SCAN+U and on the same k-points, another state, with opposed spins and no net moment, has a gap that is 0.18 eV wider."], "on_the_method": {"known_error": "We have no test on magnets or on bands as narrow as its electrons' and holes', whose masses depend strongly on the functional and the U, and whose real carriers often hop as small polarons."}}, "run_times": {"this_property": ["r²SCAN+U single point with band energies, 5 runs (9 atoms, 360 k-points, spin-polarised): from 27 s (bands at 150 k-points) to 43 s (bands at 308 k-points) on 16 vCPUs (Intel Xeon), summing to 3.0 min.", "BoltzTraP2, band interpolation and Boltzmann transport (9 atoms, 3 bands, 418 irreducible k-points): 6 s on 4 vCPUs (AMD EPYC).", "Together these used 48 vCPU-minutes."]}}